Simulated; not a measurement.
{"formula": "Ra4YbMn3O12", "space_group": "R-3m", "property": "relaxed structure and formation energy", "method": {"name": "r²SCAN+U (U = 1.7 eV on Mn)", "program": "dft", "known_error": "On oxides and halides with a U in our tests, it missed measured formation enthalpies by 0.03 eV per atom and volumes by 1% on average."}, "notes": ["DFT took every step of the relaxation. No distortion of lower symmetry was looked for, except any that an order of spins or orbitals brings, so the crystal may be unstable against one.", "The values with spin–orbit coupling rest on a further run, with no atom moved and the spins started along c. All the others leave it out.", "The hull is built from a list of measured and predicted phases of these elements, in the same method. Most of those were relaxed by a learned potential and then loosely by DFT, which in a few left the potential's cell as it was.", "The energies of the metals with a U, and of O₂, F₂ and Cl₂, each have a shift that is fitted to measured formation enthalpies.", "A label such as Ra1 counts that element's sites, in the structure's order.", "The formation energy is relative to bcc Ra, fcc Yb, Mn's fitted energy and O₂'s fitted energy.", "Our list of phases has no other structure of this formula, so none was compared.", "Nearly all the compounds of Ra from which the hull is built are copies of like elements' compounds, so a missing competing phase is likelier than usual.", "r²SCAN binds trivalent Yb too weakly, by about 0.6 eV for each Yb atom beyond its usual error, and divalent YbCl₂ by 0.4, in our tests against measurement. It also puts Yb's filled 4f levels too high, which narrows the gap of a compound of divalent Yb or closes it.", "Radium has no stable isotope, so this crystal is radioactive.", "r²SCAN+U can choose the wrong magnetic order, or give one to a crystal that really has none."], "caution": "Some of these results are doubtful; see the notes after them.", "values": {"formation_energy_eV_per_atom": -2.608, "energy_above_hull_meV_per_atom": 0, "band_gap_eV": 0.0, "states_at_fermi_level_per_eV_per_atom": 0.2, "unenhanced_sommerfeld_coefficient_mJ_per_K2_per_mol_of_atoms": 0.46, "density_g_per_cm3": 8.36, "volume_Å3_per_atom": 14.25, "magnetic_order": "ferrimagnetic", "kind_of_order_is_decided_in_this_method": true, "net_moment_μB_per_formula_unit": 1.0, "formation_energy_with_spin_orbit_eV_per_atom": -2.616, "band_gap_with_spin_orbit_eV": 0.0, "states_at_fermi_level_with_spin_orbit_per_eV_per_atom": 0.2, "dimensions_of_bonding": 3, "is_polar": false, "nearest_neighbours_Å": {"Mn–O": 1.87, "Yb–O": 2.18, "Ra–O": 2.9}, "neighbours": {"Ra1 and Ra2": "12 O at 2.90 to 3.06 Å", "Yb": "6 O at 2.18 Å [YbO₆ octahedron]", "Mn1 and Mn2": "6 O at 1.87 to 1.96 Å [MnO₆ octahedron, angles 80 to 97°]", "O1": "2 Mn at 1.90 and 1.96 Å (82° apart) and 4 Ra (1 at 2.90, 2 at 2.96 and 1 at 3.00 Å)", "O2": "1 Mn at 1.87 Å, 1 Yb at 2.18 Å and 4 Ra (2 at 2.95, 1 at 3.04 and 1 at 3.06 Å)"}, "shortest_distances_of_other_pairs_Å": {"Mn–Mn": 2.54, "Ra–Mn": 3.5, "Ra–Yb": 3.67}, "lowest_mixture_of_other_formulas": [{"formula": "Ra6Mn5O16", "space_group": "Cmce", "share_of_atoms": 0.675, "formation_energy_eV_per_atom": -2.506, "structure_is_by_analogy": true}, {"formula": "Yb2O3", "space_group": "Ia-3", "share_of_atoms": 0.125, "formation_energy_eV_per_atom": -3.558, "structure_is_from": "the Materials Project"}, {"formula": "RaMnO3", "space_group": "P6_3/mmc", "share_of_atoms": 0.125, "formation_energy_eV_per_atom": -2.487, "structure_is_by_analogy": true}, {"formula": "RaO2", "space_group": "I4/mmm", "share_of_atoms": 0.075, "formation_energy_eV_per_atom": -2.065, "structure_is_by_analogy": true}], "energy_above_that_mixture_meV_per_atom": -5}, "structure": {"cell": {"a": 5.891, "c": 28.447}, "sites": [["Ra", "6c", 0, 0, 0.1295], ["Ra", "6c", 0, 0, 0.2852], ["Yb", "3a", 0, 0, 0], ["Mn", "3b", 0, 0, 0.5], ["Mn", "6c", 0, 0, 0.4107], ["O", "18h", 0.1427, 0.8573, 0.457], ["O", "18h", 0.1573, 0.8427, 0.6233]], "relaxed_in": "r²SCAN+U (U = 1.7 eV on Mn)", "before_relaxation": {"source": "a guess, made by putting other elements into another crystal's structure, with its cell estimated from like compounds, by learned potentials and a fit to DFT's volumes", "space_group": "R-3m", "cell": {"a": 5.877, "c": 28.744}, "sites": [["Ra", "6c", 0, 0, 0.1297], ["Ra", "6c", 0, 0, 0.2842], ["Yb", "3a", 0, 0, 0], ["Mn", "3b", 0, 0, 0.5], ["Mn", "6c", 0, 0, 0.4105], ["O", "18h", 0.1459, 0.8541, 0.458], ["O", "18h", 0.1568, 0.8432, 0.6223]]}}, "notes_on_the_results": {"notes": ["The states at the Fermi level are averaged over about 0.1 eV. Its bands overlap so little that this average may be what gives it most of them, so they and the Sommerfeld coefficient are only rough.", "Through its 12 O, Ra1 shares faces with 7 Ra, 1 Yb and 6 Mn, and corners with 9 Ra and 3 Mn. Through its 12 O, Ra2 shares faces with 7 Ra, 3 Yb and 4 Mn, and corners with 9 Ra and 3 Mn. Through its 6 O, Yb shares faces with 8 Ra, and corners with 6 Mn. Through its 6 O, Mn1 shares faces with 6 Ra and 2 Mn, and corners with 6 Ra. Through its 6 O, Mn2 shares faces with 7 Ra and 1 Mn, and corners with 3 Ra and 3 Yb.", "The relaxed crystal is itself among the listed phases, one built by analogy with a form of Ba₄CeMn₃O₁₂.", "A distortion to a lower symmetry strains the crystal by up to 0.3% and shifts atoms by up to 0.03 Å, which is averaged out in the structure that is given.", "Occupations of the d shells' natural orbitals, out of 1 for each spin, with U = 1.7 eV on Mn: Mn1, majority 0.99 × 3, 0.49, 0.48 and minority 0.34 × 2, 0.14 × 3; Mn2, majority 0.99, 0.98, 0.97, 0.50 × 2 and minority 0.33 × 2, 0.14 × 3.", "The electrons with a U may settle in several states, and this is the lowest that a search found in this cell.", "It has no gap, as the valence and conduction bands overlap, by at least 0.04 eV.", "With spin–orbit coupling it has no gap, as the valence and conduction bands, of both spins together, overlap by at least 0.06 eV. Without it there is none, as they overlap by at least 0.04 eV. The two overlaps come from different k-points, so a change in them needn't all be the coupling's.", "The crystal comes out as a metal with its U, which suits insulators: a U favours moments, and an order of charges or orbitals that would open a gap can be missed."]}, "run_times": {"relaxation_and_ground_state": ["r²SCAN+U single point, 26 runs (20 atoms): from 55 s (64 k-points, light settings) to 10 min (32 k-points, spin-polarised) on 4 vCPUs, summing to 82 min.", "r²SCAN+U single point, 31 runs (spin-polarised): from 44 s (20 atoms, 49 k-points, light settings) to 27 min (40 atoms, 49 k-points, light settings) on 16 vCPUs (Intel Xeon), summing to 2.9 h.", "r²SCAN+U search for the lowest filling of the orbitals, 3 runs (20 atoms, spin-polarised, light settings): from 98 s (15 k-points) to 9.6 min (16 k-points) on 4 vCPUs (Intel Xeon), summing to 19 min.", "r²SCAN+U single point, with its SCF unconverged, 2 runs (20 atoms, 32 k-points, spin-polarised): 6.8 to 21 min each on 4 vCPUs.", "r²SCAN+U relaxation, 12 runs (spin-polarised): from 4.6 min (20 atoms, 196 k-points, 6 steps) to 90 min (40 atoms, 196 k-points, 7 steps) on 16 vCPUs (Intel Xeon), summing to 5.0 h.", "r²SCAN+U single point with band energies, 3 runs (20 atoms, 300 k-points, spin-polarised): from 5.0 min (bands at 232 k-points) to 16 min (bands at 24 k-points) on 16 vCPUs (Intel Xeon), summing to 36 min.", "r²SCAN+U single point with density of states (20 atoms, 64 k-points, 512-point k-mesh for the density of states, spin-polarised): 6.5 min on 16 vCPUs (Intel Xeon).", "r²SCAN+U+SOC single point with density of states (20 atoms, 64 k-points, 512-point k-mesh for the density of states): 20 min on 32 vCPUs (AMD EPYC).", "r²SCAN+U+SOC single point with band energies (20 atoms, 64 k-points, bands at 17 k-points): 27 min on 16 vCPUs (Intel Xeon).", "Together these used 165 vCPU-hours."]}}